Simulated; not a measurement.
{"material": "Ruddlesden–Popper Sr₂HfO₄, stress-free", "wanted": "its permittivity, soft modes and gap, as a capacitor's dielectric", "series": ["Ruddlesden–Popper Sr₂MO₄, stress-free: M changes", "Ruddlesden–Popper A₂HfO₄, stress-free: A changes", "Ruddlesden–Popper Srₙ₊₁HfₙO₃ₙ₊₁, stress-free: n changes"], "method": "Plane-wave PAW DFT in VASP 6.6.1 (a patched build, r10), at 0 K and without spin, in a neutral periodic cell, Sr₈Hf₄O₁₆. It has a cutoff of 600 eV, mostly the GW potentials, a correction for Pulay stress, and 8 k-points, moved a quarter of a step off Γ. The learned potential PET-MAD searched for distortions from 34 shaken starts, and PBEsol relaxed its lowest 2 minima and went on from the lowest. Each functional relaxed the atoms and the lattice itself, and went on downhill wherever a vibration at Γ was unstable, alone or with a strain, whose stiffness was taken from the learned potential. So only distortions with this cell's period were tried. Force constants are by central differences: along all 81 directions in PBEsol, and along the soft and polar ones (13 in r²SCAN+rVV10 and 13 in the LDA) in the others, with PBEsol's between the rest. Optical permittivities and Born charges are by perturbation theory, which VASP doesn't have for meta-GGAs. So each permittivity that is labelled r²SCAN+rVV10 has that functional's structure and forces, but PBEsol's optical part and Born charges on that structure. For fields of 1 MV/cm, the atoms are relaxed at fixed strain under the field's forces on their zero-field Born charges, with the symmetry that the field leaves. Gaps are on a finer mesh through Γ. A hybrid's is for the r²SCAN+rVV10 structure, as PBEsol's gap there plus the hybrid's change from it on a coarse mesh. The dielectric-dependent hybrid is PBE0 with its share of exact exchange set to 1 over PBEsol's mean optical permittivity there.", "definitions": "Permittivities are relative and at fixed strain, for one domain with classical ions at 0 K, and have no part from moving walls, hopping defects or carriers. a, b and c are the conventional axes of the ideal Ruddlesden–Popper structure, as this cell deforms them. Where it shears them, values along a, b and c are along the three perpendicular directions that lie nearest to them. A mean is a third of the trace. A numerical range is for every force constant being 0.1 eV/Å² stiffer or softer, and a permittivity is given as over a value where a direction that carries a dipole is too flat to resolve. The permittivity between two fields is the change in electric displacement over the change in field, each applied to the relaxed cell. An axis's soft mode is the lowest transverse vibration that gives at least a tenth of the ions' permittivity along it, or else the one that gives most. Where several give about a tenth, a slight change in the forces can change which that is. A negative frequency is an imaginary one. A polar distortion is one that allows a polarisation which the ions on their ideal sites wouldn't, and may be only a dopant's off-centring. Shifts are from the nearest ideal sites, less the anions' mean shift. Their polarisation has no part from the electrons, and includes that of the atoms that move around a dopant or vacancy, which isn't ferroelectricity. Space groups hold within 0.012 Å, and coordinations are Hoppe's effective ones. A cell's framework is the bonds of the cations on Hf's sites, up to 1.3 times each one's mean length. The cell counts as its phase while it keeps most of the ideal framework's bonds, gains few others, and keeps roughly its shape, so it may be tilted, distorted, or rebuilt around a dopant.", "known_errors": ["Against measurements, where the first method is judged by marks that were set beforehand. In these checks alone, a cell with any polar distortion counts as having a 1/ε of 0, since none of the measured crystals is ferroelectric.", "1/ε of zirconates, hafnates, scandates and like perovskites at room temperature, in r²SCAN+rVV10, PBEsol and the LDA: 22 values are off by a mean 10%, 13% and 11%, or with signs −2.5%, −8% and −2.3% (mark 20%). That passes.", "1/ε between undoped oxides or their axes, in r²SCAN+rVV10, PBEsol and the LDA: 20 changes are off by 23%, 24% and 26% of their mean size (mark 50%); the sign is right in 20, 20 and 20 of 20 (mark 80%). That passes. Scored again afterwards, with each polar cell's own permittivity: 20 changes are off by 24%, 26% and 26% of their mean size; the sign is right in 20, 19 and 20 of 20.", "The permittivity in a field has no check against measurements for such oxides.", "Undoped oxides' soft modes at room temperature, in r²SCAN+rVV10, PBEsol and the LDA: 11 values are off by a mean 17%, 27% and 15%, or with signs −14%, −27% and −9% (mark 15%). That misses.", "Undoped oxides' lattice constants at room temperature, in r²SCAN+rVV10, PBEsol and the LDA: 12 values are off by a mean 0.2%, 0.3% and 1.2%, or with signs −0.2%, −0.3% and −1.2% (mark 0.5%). That passes.", "Undoped oxides' optical permittivity, which for the first method is PBEsol's on its structure, in r²SCAN+rVV10, PBEsol and the LDA: 7 values are off by a mean 15%, 16% and 15%, or with signs 15%, 16% and 15% (mark 10%). That misses.", "Undoped oxides' gaps, mostly optical ones, in HSE06, the dielectric-dependent hybrid, r²SCAN+rVV10, PBEsol and the LDA: 18 values are off by a mean 8%, 6%, 29%, 42% and 40%, or with signs −2.6%, 3.0%, −29%, −42% and −40% (mark 10%); 11 changes are off by 38%, 20%, 38%, 48% and 43% of their mean size (mark 50%); the sign is right in 10, 11, 10, 9 and 10 of 11 (mark 80%). That passes.", "A ferroelectric cell's permittivity is that of one frozen domain. So a dopant or strain that makes it more polar can lower it here, and yet raise it at room temperature, by bringing the Curie point nearer. No such permittivity has a check against measurements.", "A finer k-mesh moved a soft mode's force constant by up to 0.1 eV/Å² in rutile, anatase and SrTiO₃, which is about 3% of a permittivity of 100, and 30% of one of 1,000. Equivalent axes can differ by as much. Four cases were repeated whole on finer meshes, which moved their gaps by under 1%.", "In the first 63 repeats in Quantum ESPRESSO, with other potentials, PBEsol's 1/ε differed by a median 3%. Soft crystals differed more: KTaO₃'s permittivity was about 330 here and 2,500 there, and BaO's 109 and 75.", "The learned potential slightly favours polar forms. Of the first 135 cells that were searched again from another seed, two ended lower, by 1 and 4 meV per formula unit. "], "static_permittivity_along_a_b_c": {"r²SCAN+rVV10": [22.3, 22.3, 14.0], "PBEsol": [23.6, 23.6, 14.7], "LDA": [22.3, 22.3, 14.1]}, "mean_static_permittivity": {"r²SCAN+rVV10": 19.5, "PBEsol": 20.7, "LDA": 19.6}, "optical_permittivity_along_a_b_c": {"PBEsol on the r²SCAN+rVV10 structure": [4.09, 4.09, 4.09], "PBEsol": [4.09, 4.09, 4.07], "LDA": [4.12, 4.12, 4.09]}, "along b (the most polarisable axis in PBEsol)": {"static_permittivity's_numerical_range": {"r²SCAN+rVV10": [21.9, 22.7], "PBEsol": [23.1, 24.2], "LDA": [21.8, 22.7]}, "permittivity_between_fields_of_±1_MV_per_cm": {"r²SCAN+rVV10": 22.3, "PBEsol": 23.7, "LDA": 22.3}, "polarisation_gained_in_each_field_uC_per_cm2": {"r²SCAN+rVV10": [1.88, 1.88], "PBEsol": [2.01, 2.01], "LDA": [1.88, 1.88]}, "energy_stored_in_each_field_J_per_cm3": {"r²SCAN+rVV10": [0.94, 0.94], "PBEsol": [1.01, 1.01], "LDA": [0.94, 0.94]}}, "soft_mode_along_a_b_c_per_cm": {"r²SCAN+rVV10": [135, 135, 164], "PBEsol": [131, 131, 156], "LDA": [167, 167, 163]}, "its_share_of_the_ions'_permittivity": {"r²SCAN+rVV10": [0.17, 0.17, 0.2], "PBEsol": [0.12, 0.12, 0.23], "LDA": [0.15, 0.15, 0.21]}, "the_cell's_lowest_and_highest_optical_vibration_per_cm": {"PBEsol": [44, 816]}, "gap_eV": {"r²SCAN+rVV10": 4.36, "PBEsol": 3.72, "LDA": 3.65, "HSE06": 5.43, "dielectric-dependent hybrid": 6.12}, "dielectric-dependent_hybrid's_share_of_exact_exchange": 0.244, "space_group": {"r²SCAN+rVV10": "P4_2/ncm", "PBEsol": "P4_2/ncm", "LDA": "P4_2/ncm"}, "a_b_c_A": {"r²SCAN+rVV10": [4.103, 4.103, 12.545], "PBEsol": [4.111, 4.111, 12.45], "LDA": [4.077, 4.077, 12.314]}, "angles_deg": {"r²SCAN+rVV10": [90.0, 90.0, 90.0], "PBEsol": [90.0, 90.0, 90.0], "LDA": [90.0, 90.0, 90.0]}, "volume_per_formula_unit_A3": {"r²SCAN+rVV10": 105.59, "PBEsol": 105.2, "LDA": 102.35}, "mean_polar_shift_of_Hf_along_a_b_c_A": {"r²SCAN+rVV10": [0.0, 0.0, 0.0], "PBEsol": [0.0, 0.0, 0.0], "LDA": [0.0, 0.0, 0.0]}, "mean_angle_at_the_anions_that_join_octahedra_deg": {"r²SCAN+rVV10": 170.9, "PBEsol": 170.1, "LDA": 169.8}, "what_explains_them_in_r²SCAN+rVV10": {"by_element": {"Sr": {"mean_bond_A": 2.627, "shortest_bond_A": 2.404, "coordination": 6.6, "largest_shift_A": 0.13, "mean_PBEsol_born_charge_along_a_b_c_e": [2.36, 2.36, 2.63]}, "Hf": {"mean_bond_A": 2.071, "shortest_bond_A": 2.051, "coordination": 6.0, "largest_shift_A": 0.0, "mean_PBEsol_born_charge_along_a_b_c_e": [5.66, 5.66, 4.93]}, "O": {"largest_shift_A": 0.38, "mean_PBEsol_born_charge_along_a_b_c_e": [-2.6, -2.6, -2.55]}}, "framework's_bonds": {"ideal": 24, "lost": 0, "new": 0}, "valence_edge": {"over_the_mean_potential_at_the_oxygen_cores_eV": 121.46, "elements'_shares": {"O": 0.93, "Sr": 0.05}}, "conduction_edge": {"over_the_mean_potential_at_the_oxygen_cores_eV": 125.83, "elements'_shares": {"Hf": 0.81, "Sr": 0.15}}}, "r²SCAN+rVV10_structure": {"cell_A": [[4.103, 4.103, 0.0], [4.103, -4.103, 0.0], [0.0, 0.0, -12.545]], "fractional_positions": {"Sr": "0.9867 0.5133 0.1482; 0.0133 0.4867 0.8518; 0.5133 0.9867 0.1482; 0.4867 0.0133 0.8518; 0.9867 0.9867 0.6482; 0.0133 0.0133 0.3518; 0.5133 0.5133 0.6482; 0.4867 0.4867 0.3518", "Hf": "0.0000 0.5000 0.5000; 0.5000 0.0000 0.5000; 0.0000 0.0000 0.0000; 0.5000 0.5000 0.0000", "O": "0.9561 0.5439 0.6638; 0.0439 0.4561 0.3362; 0.2500 0.2500 0.5263; 0.9561 0.9561 0.1638; 0.0439 0.0439 0.8362; 0.5439 0.9561 0.6638; 0.4561 0.0439 0.3362; 0.2500 0.2500 0.0263; 0.2500 0.7500 0.5000; 0.2500 0.7500 0.0000; 0.7500 0.2500 0.5000; 0.7500 0.7500 0.4737; 0.5439 0.5439 0.1638; 0.4561 0.4561 0.8362; 0.7500 0.7500 0.9737; 0.7500 0.2500 0.0000"}}, "run_times": ["a search with the learned potential PET-MAD, 3 runs (16 to 28 atoms): 47 to 133 s each on 16 vCPUs (AMD EPYC).", "PBEsol relaxation in VASP, 7 runs (16 to 28 atoms): 121 to 367 s each on 16 vCPUs (AMD EPYC, Intel Xeon).", "PBEsol forces on displaced atoms in VASP, 5 runs (16 to 28 atoms): 356 to 973 s each on 16 vCPUs (AMD EPYC, Intel Xeon).", "r²SCAN+rVV10 relaxation in VASP, 3 runs (16 to 28 atoms): 925 to 1,025 s each on 16 vCPUs (AMD EPYC).", "PBEsol permittivity and Born charges by perturbation theory in VASP, 4 runs (16 to 28 atoms): 544 to 1,005 s each on 16 vCPUs (AMD EPYC).", "r²SCAN+rVV10 forces on displaced atoms in VASP, 5 runs (16 to 28 atoms): 646 to 888 s each on 16 vCPUs (AMD EPYC).", "r²SCAN+rVV10 relaxation under constant forces in VASP (28 atoms): 787 s on 16 vCPUs (AMD EPYC).", "r²SCAN+rVV10 levels on a fine mesh in VASP (28 atoms): 360 s on 16 vCPUs (AMD EPYC).", "PBEsol relaxation under constant forces in VASP (28 atoms): 175 s on 16 vCPUs (Intel Xeon).", "PBEsol levels on a fine mesh in VASP, 4 runs (16 to 28 atoms): 141 to 333 s each on 16 vCPUs (AMD EPYC, Intel Xeon).", "LDA relaxation in VASP, 3 runs (16 to 28 atoms): 299 to 620 s each on 16 vCPUs (AMD EPYC).", "LDA forces on displaced atoms in VASP, 5 runs (16 to 28 atoms): 120 to 584 s each on 16 vCPUs (AMD EPYC, Intel Xeon).", "LDA permittivity and Born charges by perturbation theory in VASP (28 atoms): 938 s on 16 vCPUs (AMD EPYC).", "LDA relaxation under constant forces in VASP (28 atoms): 155 s on 16 vCPUs (AMD EPYC).", "LDA levels on a fine mesh in VASP (28 atoms): 297 s on 16 vCPUs (AMD EPYC).", "HSE06 single point in VASP, 3 runs (16 to 28 atoms): 338 to 2,047 s each on 32 vCPUs (AMD EPYC).", "dielectric-dependent hybrid single point in VASP (28 atoms): 1,170 s on 32 vCPUs (Intel Xeon)."]}